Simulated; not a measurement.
{"formula": "LiIn2CrCl6", "space_group": "Fm-3m", "property": "effective masses", "method": {"name": "r²SCAN+U without spin–orbit coupling or phonons, as the bare bands' conductivity masses, averaged over each edge's carriers at 300 K", "program": "The DFT code and BoltzTraP2 26.3.1", "known_error": "We have no test on magnets, whose masses depend strongly on the functional and the U."}, "notes": ["The distance to the next band is the least at one k-point, among the states within 0.1 eV of the edge.", "The masses are averaged over magnetic domains.", "Spin–orbit coupling on its heavy atoms can change the masses markedly.", "The moments are held in their order, which a real crystal may have lost at 300 K. Another order, even of nearly the same energy, can halve or double a heavy mass.", "These masses can depend strongly on the U, and with the same U two codes differed by a quarter in one of our tests. Real carriers in such a crystal may hop as small polarons, which are left out.", "The remaining notes are on the crystal's structure and ground state.", "In our tests on five chlorides and bromides, the gap in r²SCAN with a U was up to 1.5 eV too narrow.", "r²SCAN+U can choose the wrong magnetic order, or give one to a crystal that really has none."], "values": {"electron_mass_mₑ": 2.4, "electron_density_of_states_mass_mₑ": 2.3, "effective_density_of_conduction_states_at_300_K_per_cm3": 8.6e+19, "distance_to_the_next_conduction_band_of_its_spin_eV": 0.19, "hole_mass_mₑ": 1.2, "hole_density_of_states_mass_mₑ": 3.6, "effective_density_of_valence_states_at_300_K_per_cm3": 1.7e+20, "distance_to_the_next_valence_band_of_its_spin_eV": 0.0}, "structure": {"cell": {"a": 9.813}, "sites": [["Li", "4a", 0, 0, 0], ["In", "8c", 0.25, 0.25, 0.25], ["Cr", "4b", 0.5, 0.5, 0.5], ["Cl", "24e", 0.2598, 0, 0]], "relaxed_in": "r²SCAN+U (U = 1 eV on Cr)", "starting_structure": "a calculated one from the Alexandria database"}, "ground_state": {"method": "r²SCAN+U", "program": "dft", "energy_above_hull_meV_per_atom": 38, "magnetic_order": "antiferromagnetic"}, "notes_on_the_results": {"notes": ["The magnetic cell is twice as large as the crystal's primitive cell. That folds the bands, so the next band can be the same one, brought from another wavevector."]}, "run_times": {"this_property": ["r²SCAN+U single point with band energies, 6 runs (20 atoms, 108 k-points, spin-polarised): from 26 s (bands at 20 k-points) to 95 s (bands at 320 k-points) on 16 vCPUs (Intel Xeon), summing to 7.0 min.", "BoltzTraP2, band interpolation and Boltzmann transport (20 atoms, 12 bands, 489 irreducible k-points): 9 s on 4 vCPUs (Intel Xeon).", "Together these used 1.9 vCPU-hours."]}}